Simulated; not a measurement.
{"formula": "In6S7", "space_group": "P2_1/m", "property": "an insulator's quasiparticle gap, as photoemission measures it", "method": {"name": "a repeat of G₀W₀, starting from the crystal as relaxed in r²SCAN", "program": "VASP 6.6.1", "settings": {"start": "r²SCAN"}, "as_run": ["G₀W₀ was repeated only on a coarser k-mesh and with the smaller bases, with no estimate of the repeat's own error. The corrections for finer meshes and for the largest basis are our DFT code's in both results, and are unchecked."], "by_quantity": ["band gap, least direct gap: G₀W₀ from r²SCAN"], "the_first_calculation_in_general": "One step of many-body perturbation theory corrects a starting functional's band edges for screened exchange and correlation. Excitons, phonons and spin–orbit coupling, which usually lower absorption edges, are left out. Started from r²SCAN it averaged 0.1 eV above 24 simple solids' measured gaps, and started from HSE06 0.3, scattering by 0.2. From r²SCAN, shallow filled d levels left gaps too narrow, by 1.4 eV in CuCl and 0.5 in ZnO, probably partly because our basis is incomplete. Our DFT code calculates the quasiparticle levels. Our own scripts extrapolate them in plane waves and k-points, interpolate the corrections onto the crystal's denser bands, and for heavy atoms may estimate spin–orbit coupling from its effect in r²SCAN."}, "caution": "Some of these results are doubtful; see the notes after them.", "structure": {"cell": {"a": 9.168, "b": 3.906, "c": 17.39, "beta": 101.98}, "sites": [["In", "2e", 0.0239, 0.25, 0.1035], ["In", "2e", 0.0711, 0.25, 0.6238], ["In", "2e", 0.327, 0.25, 0.9689], ["In", "2e", 0.4719, 0.25, 0.7768], ["In", "2e", 0.6442, 0.25, 0.4531], ["In", "2e", 0.8172, 0.25, 0.6875], ["S", "2e", 0.1163, 0.25, 0.8485], ["S", "2e", 0.1671, 0.25, 0.4971], ["S", "2e", 0.2381, 0.25, 0.2286], ["S", "2e", 0.537, 0.25, 0.0894], ["S", "2e", 0.5583, 0.25, 0.5898], ["S", "2e", 0.7511, 0.25, 0.324], ["S", "2e", 0.8313, 0.25, 0.9675]], "relaxed_in": "r²SCAN", "starting_structure": "a measured one from the Crystallography Open Database"}, "values": {"band_gap_by_G₀W₀_from_r²SCAN_in_eV": 1.11, "least_direct_gap_by_G₀W₀_from_r²SCAN_in_eV": 1.11, "excess_of_the_least_direct_gap_over_the_band_gap_by_G₀W₀_from_r²SCAN_in_eV": 0}, "notes_on_the_results": {"notes": ["VASP repeated G₀W₀ from r²SCAN on the ground state's structure, with its own PAW files, on 2 k-points. A band edge lies off that mesh, so the two codes are taken to differ there as they do on it. VASP also repeated the runs that extrapolate the basis, up to a cutoff of 165 eV in the screening, on a coarse mesh. The corrections for finer meshes and higher cutoffs are our DFT code's.", "Band gap by G₀W₀: 1.11 eV with VASP's runs in place of those of our DFT code, against 1.07 from our DFT code alone.", "G₀W₀ was repeated only on a coarser k-mesh and with the smaller bases, with no estimate of the repeat's own error. The corrections for finer meshes and for the largest basis are our DFT code's in both results, and are unchecked."]}, "run_times": {"this_calculation": ["VASP, G₀W₀@r²SCAN quasiparticle energies with their ground state, 3 runs (26 atoms, 2 k-points): from 31 min (1,560 bands, 100 eV screening cutoff) to 4.5 h (1,680 bands, 105 eV screening cutoff) on 60 vCPUs, summing to 7.3 h."]}}